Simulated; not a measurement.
{"material": "amorphous SiO₂/largely crystalline HfO₂ with an oxide layer of 50% Al and 50% Eu", "family": "dipole layers between amorphous silica and largely crystalline hafnia", "design": {"dopant": "Eu", "codopant": "Al", "share": 50}, "added_cations_1e14_per_cm2": {"Al": 3.63, "Eu": 3.63}, "method": "Learned potentials made this structure. NEP89 quenched the two films, and PET-MAD relaxed them, and then, with every mass set to 25 u, melted the middle of the stack at 5000 K, held it at 3200 K for 4.5 ps, cooled it to 1400 K in 9 ps and then to 100 K, and relaxed it. r²SCAN in VASP at 420 eV (PAW, Γ point, dipole correction) then relaxed it for up to 12 steps, towards 0.12 eV/Å. Atoms tagged 0 stayed where the potentials put them, and those tagged 2 moved as one body. A threshold shift is the vacuum step of a blank, which is the same stack with a layer of HfO₂, less this stack's. The learned potential is poor for open 4f shells, so it melted Y in place of Eu, and only the DFT relaxation tells the two apart. There Eu is trivalent, with its 4f electrons held in the core, so their levels are left out of the gap. Our DFT code has no PAW file of Eu, Gd or Yb with 4f in the core, so VASP calculated these cells. The undoped ones are our DFT code's.", "check_against_measurements": "This method missed its check: for six elements, differences between mean shifts were 0.32 V off, where 0.25 was allowed and predicting no change gives 0.44. That supports a large change's direction, and not its size. The other quantities are unchecked. Measured with Al alone, in other stacks: +40 mV for each 10¹⁴/cm² (Suarez-Segovia et al., IEEE Electron Device Letters), and +0.12 V for 0.56 nm of its oxide (Zheng et al., IEEE Transactions on Electron Devices, 2022). No measured shift was compared for Eu.", "limits": "There is no silicon channel, gate metal or fixed charge, and the layer was put at the interface by hand. The potentials have no explicit long-range electrostatics. PET-MAD's energies favour large dipoles more than r²SCAN's do, so it probably exaggerates differences between layers. The slab's free faces can set its gap. The melt's height is fixed by an assumed volume for each oxide, which the added thickness mostly repeats.", "note": "This is one small glass. Its step scatters from glass to glass by 0.6 to 1.2 V, depending on the layer, so only the mean of many is a prediction. A state's shares are of its weight inside VASP's PAW spheres, and another division would give other shares.", "zero_of_the_shifts": "The blank only adds HfO₂ to HfO₂, which should shift nothing, yet its vacuum step lies 0.26 ± 0.05 V from that of the stack with no layer, for an unknown cause. So the zero of these shifts is unsure by about that much, and those from the blank were mostly more negative than the measured ones. This layer's mean shift is negative from the blank and positive from the stack with no layer, so the calculation doesn't show which way it moves a threshold.", "threshold_shift_of_all_cells_V": {"mean": -0.202, "standard_error": 0.072, "cells": 128, "mean_from_the_stack_with_no_layer": 0.062}, "r2SCAN": {"vacuum_step_hafnia_less_silica_eV": -2.203, "slab_gap_eV": 3.485, "highest_filled_state_shares": {"O": 0.97, "Si": 0.0, "Hf": 0.01, "Eu": 0.01, "Al": 0.0}, "lowest_empty_state_shares": {"O": 0.14, "Si": 0.0, "Hf": 0.86, "Eu": 0.0, "Al": 0.0}, "threshold_shift_V": 0.643, "largest_force_left_eV_per_angstrom": 0.118, "dopants": {"Al": {"effective_coordination_number": 4.15, "oxygen_bond_angstrom": 1.776, "share_of_its_oxygens_on_Si": 0.43, "share_of_its_oxygens_on_Hf": 0.43}, "Eu": {"effective_coordination_number": 4.86, "oxygen_bond_angstrom": 2.278, "share_of_its_oxygens_on_Si": 0.5, "share_of_its_oxygens_on_Hf": 0.44}}, "Si_O_Si_bridges": 39, "oxygens_on_one_Si": 18, "O_O_bonds": 0}, "structure_from_the_learned_potentials": {"cell_angstrom": [10.5, 10.5, 29.0], "elements": "O O Si O O O O Si Si O O Si O O O Si O O Si Si Si O O Si O O O Si O O Si Si O O O O O Si Si O O O Si Si O O Si O O Si O O O O O O O O O Si O Si Si O O O O Si Si O O Si O Hf O Hf O Hf Hf O O Hf Hf O O O O Hf O O O O O O O Hf O Hf O Hf O Hf O O Hf O O Hf O O O Hf O Hf O O O O O Hf O O O Hf O O O O Hf Hf O Hf Hf Hf O O O Hf O O O O O Hf Eu O O O O O Al Eu Eu O Al O Al O O Al Eu O O O", "tags": "01110100010100111001001000001100110001001010111011101010000110101111011111221112112122221122211211111212211122222222111112111212122112122221122211111111111111111111", "positions_angstrom": [[2.293, 9.936, 7.262], [7.314, 0.53, 10.644], [0.945, 3.102, 15.044], [2.638, 5.251, 10.962], [10.026, 10.475, 7.467], [9.002, 1.959, 12.145], [7.614, 9.796, 6.158], [3.198, 8.731, 6.668], [0.568, 2.601, 8.735], [4.811, 0.083, 10.432], [9.346, 1.275, 5.37], [4.476, 9.046, 11.117], [1.461, 1.271, 8.743], [9.196, 4.045, 5.502], [5.042, 3.517, 15.251], [6.082, 6.552, 9.876], [7.961, 10.295, 13.251], [6.15, 9.936, 8.314], [1.002, 10.329, 8.162], [7.827, 5.368, 11.874], [3.392, 6.002, 7.544], [3.493, 7.612, 7.821], [9.093, 5.874, 12.755], [0.441, 7.893, 5.868], [5.853, 1.203, 6.352], [0.282, 7.858, 7.509], [1.754, 5.787, 7.61], [6.083, 5.442, 6.81], [6.425, 1.912, 12.745], [5.366, 7.998, 10.26], [0.398, 6.431, 8.32], [9.341, 2.633, 6.291], [7.422, 6.54, 10.785], [4.039, 3.048, 10.739], [2.081, 8.043, 5.596], [0.166, 2.857, 7.193], [4.703, 9.292, 6.186], [3.908, 4.527, 10.167], [6.062, 10.117, 6.698], [10.09, 9.16, 5.286], [6.131, 9.174, 16.006], [6.029, 2.026, 8.813], [4.754, 5.938, 16.665], [9.2, 10.286, 6.062], [0.902, 9.554, 9.603], [1.389, 3.842, 9.287], [1.595, 9.722, 11.069], [9.614, 5.577, 7.724], [4.682, 9.393, 12.701], [3.992, 2.385, 15.729], [9.779, 2.373, 9.683], [6.267, 6.156, 8.252], [2.456, 3.071, 15.779], [4.55, 5.86, 6.343], [2.897, 8.73, 10.934], [10.116, 6.56, 5.356], [7.469, 5.895, 6.036], [5.995, 3.833, 6.813], [8.076, 2.392, 7.271], [6.139, 0.54, 9.527], [0.71, 4.678, 14.574], [9.087, 5.544, 6.147], [9.437, 3.102, 11.081], [3.85, 4.76, 8.514], [2.272, 0.646, 11.747], [0.248, 3.992, 11.558], [5.178, 5.422, 10.564], [1.147, 4.862, 10.525], [6.465, 2.39, 7.296], [6.745, 4.73, 12.881], [0.435, 6.225, 9.914], [7.678, 0.964, 12.214], [6.359, 7.166, 19.538], [7.912, 0.722, 19.615], [4.656, 0.491, 21.704], [8.148, 1.753, 23.283], [2.533, 8.451, 16.249], [1.035, 6.075, 19.614], [2.885, 3.362, 18.365], [6.394, 2.904, 23.712], [6.306, 1.818, 19.408], [6.313, 8.647, 18.017], [9.894, 4.339, 22.181], [9.228, 2.004, 19.036], [4.655, 5.741, 21.699], [9.901, 0.463, 23.657], [1.145, 0.497, 21.7], [4.65, 7.001, 23.28], [0.856, 2.072, 13.832], [4.57, 7.269, 17.75], [9.904, 8.154, 23.71], [8.151, 8.469, 21.897], [4.653, 8.468, 21.892], [6.329, 9.77, 20.024], [9.739, 7.157, 19.759], [4.649, 1.753, 23.283], [6.384, 4.714, 20.09], [4.723, 5.908, 19.626], [1.884, 10.247, 14.638], [8.036, 5.946, 19.571], [0.521, 9.6, 12.268], [1.146, 1.754, 23.282], [1.141, 2.398, 18.514], [1.145, 3.221, 21.89], [1.147, 7.004, 23.277], [2.913, 7.079, 19.736], [8.256, 4.15, 10.854], [9.959, 3.505, 18.056], [6.405, 0.463, 23.655], [4.648, 3.215, 21.888], [2.897, 5.711, 23.642], [9.901, 9.591, 22.184], [8.144, 5.747, 21.7], [2.896, 4.334, 22.178], [8.145, 3.22, 21.892], [1.14, 5.744, 21.697], [10.36, 2.864, 16.216], [3.1, 1.875, 19.794], [2.938, 4.557, 20.036], [6.809, 3.332, 14.376], [1.515, 10.19, 17.866], [2.898, 8.151, 23.708], [2.799, 9.824, 20.048], [4.72, 0.711, 19.561], [9.993, 4.601, 19.99], [6.399, 5.712, 23.656], [9.986, 9.956, 19.873], [6.398, 8.153, 23.714], [2.91, 8.568, 18.346], [6.404, 9.587, 22.186], [8.156, 0.496, 21.702], [1.272, 0.724, 19.588], [9.696, 8.645, 18.233], [6.397, 4.338, 22.183], [4.412, 4.811, 17.861], [9.896, 2.905, 23.71], [2.898, 0.462, 23.651], [8.15, 7.001, 23.284], [2.897, 2.903, 23.708], [8.113, 7.414, 17.72], [7.97, 9.965, 18.0], [1.15, 8.471, 21.886], [9.895, 5.713, 23.652], [2.901, 9.587, 22.183], [1.446, 6.32, 16.097], [7.538, 1.802, 15.376], [1.273, 4.896, 17.894], [1.004, 7.543, 18.059], [8.432, 4.877, 17.879], [10.03, 9.401, 16.311], [9.564, 5.388, 14.322], [4.194, 9.483, 14.848], [8.004, 10.301, 15.394], [8.223, 4.587, 15.152], [8.082, 5.917, 16.44], [4.092, 2.015, 17.328], [1.24, 9.718, 16.137], [4.142, 1.183, 14.638], [9.685, 6.531, 15.691], [1.17, 0.472, 13.212], [4.276, 1.557, 12.162], [6.3, 6.046, 16.292], [4.56, 9.802, 18.108], [3.561, 6.017, 15.629]]}, "structure_after_r2SCAN": {"cell_angstrom": [10.5, 10.5, 29.0], "elements": "O O Si O O O O Si Si O O Si O O O Si O O Si Si Si O O Si O O O Si O O Si Si O O O O O Si Si O O O Si Si O O Si O O Si O O O O O O O O O Si O Si Si O O O O Si Si O O Si O Hf O Hf O Hf Hf O O Hf Hf O O O O Hf O O O O O O O Hf O Hf O Hf O Hf O O Hf O O Hf O O O Hf O Hf O O O O O Hf O O O Hf O O O O Hf Hf O Hf Hf Hf O O O Hf O O O O O Hf Eu O O O O O Al Eu Eu O Al O Al O O Al Eu O O O", "tags": "01110100010100111001001000001100110001001010111011101010000110101111011111221112112122221122211211111212211122222222111112111212122112122221122211111111111111111111", "positions_angstrom": [[2.293, 9.936, 7.262], [7.357, 0.53, 10.548], [1.052, 3.053, 14.829], [2.633, 5.263, 10.97], [10.026, 10.475, 7.467], [8.943, 2.061, 12.134], [7.614, 9.796, 6.158], [3.198, 8.731, 6.668], [0.568, 2.601, 8.735], [4.802, 0.093, 10.384], [9.346, 1.275, 5.37], [4.474, 9.039, 11.013], [1.461, 1.271, 8.743], [9.196, 4.045, 5.502], [5.095, 3.475, 15.037], [6.076, 6.585, 9.836], [8.049, 10.247, 13.047], [6.15, 9.936, 8.314], [1.002, 10.329, 8.162], [7.868, 5.415, 11.738], [3.392, 6.002, 7.544], [3.493, 7.612, 7.821], [9.14, 5.936, 12.593], [0.441, 7.893, 5.868], [5.853, 1.203, 6.352], [0.282, 7.858, 7.509], [1.754, 5.787, 7.61], [6.083, 5.442, 6.81], [6.424, 1.859, 12.644], [5.382, 8.034, 10.154], [0.398, 6.431, 8.32], [9.341, 2.633, 6.291], [7.426, 6.606, 10.715], [4.043, 3.085, 10.707], [2.081, 8.043, 5.596], [0.166, 2.857, 7.193], [4.703, 9.292, 6.186], [3.912, 4.568, 10.162], [6.062, 10.117, 6.698], [10.09, 9.16, 5.286], [6.262, 9.03, 15.8], [6.029, 2.026, 8.813], [4.816, 5.911, 16.34], [9.2, 10.286, 6.062], [0.868, 9.492, 9.55], [1.376, 3.85, 9.292], [1.59, 9.608, 10.984], [9.614, 5.577, 7.724], [4.707, 9.35, 12.588], [4.094, 2.332, 15.576], [9.79, 2.334, 9.686], [6.267, 6.156, 8.252], [2.547, 3.033, 15.635], [4.55, 5.86, 6.343], [2.909, 8.65, 10.835], [10.116, 6.56, 5.356], [7.469, 5.895, 6.036], [5.995, 3.833, 6.813], [8.076, 2.392, 7.271], [6.134, 0.545, 9.496], [0.786, 4.613, 14.357], [9.087, 5.544, 6.147], [9.428, 3.142, 11.025], [3.85, 4.76, 8.514], [2.247, 0.554, 11.578], [0.241, 3.998, 11.547], [5.164, 5.486, 10.568], [1.144, 4.879, 10.522], [6.465, 2.39, 7.296], [6.821, 4.71, 12.742], [0.438, 6.242, 9.917], [7.697, 0.961, 12.096], [6.386, 7.102, 19.273], [7.95, 0.668, 19.311], [4.688, 0.44, 21.369], [8.18, 1.702, 22.948], [2.568, 8.401, 16.047], [1.068, 6.025, 19.317], [2.902, 3.319, 18.093], [6.426, 2.853, 23.376], [6.362, 1.759, 19.112], [6.365, 8.59, 17.787], [9.926, 4.288, 21.845], [9.287, 1.915, 18.734], [4.687, 5.69, 21.363], [9.932, 0.412, 23.322], [1.176, 0.445, 21.364], [4.682, 6.95, 22.945], [1.045, 2.066, 13.58], [4.637, 7.224, 17.462], [9.935, 8.103, 23.375], [8.183, 8.418, 21.561], [4.684, 8.417, 21.556], [6.346, 9.731, 19.706], [9.762, 7.069, 19.487], [4.68, 1.702, 22.948], [6.407, 4.656, 19.76], [4.756, 5.851, 19.302], [1.937, 10.244, 14.477], [8.057, 5.876, 19.26], [0.55, 9.484, 12.218], [1.177, 1.703, 22.946], [1.17, 2.385, 18.279], [1.176, 3.169, 21.555], [1.179, 6.953, 22.941], [2.971, 7.01, 19.441], [8.302, 4.22, 10.69], [9.995, 3.436, 17.774], [6.436, 0.412, 23.319], [4.679, 3.164, 21.553], [2.929, 5.66, 23.307], [9.932, 9.54, 21.848], [8.175, 5.696, 21.364], [2.928, 4.283, 21.842], [8.177, 3.168, 21.557], [1.171, 5.693, 21.361], [10.45, 2.749, 15.964], [3.121, 1.822, 19.511], [2.978, 4.508, 19.731], [6.875, 3.284, 14.188], [1.634, 10.198, 17.606], [2.93, 8.1, 23.373], [2.856, 9.782, 19.756], [4.748, 0.696, 19.208], [10.034, 4.528, 19.685], [6.43, 5.66, 23.321], [10.038, 9.879, 19.59], [6.43, 8.102, 23.378], [2.97, 8.528, 18.1], [6.435, 9.535, 21.85], [8.188, 0.445, 21.366], [1.312, 0.696, 19.293], [9.718, 8.55, 17.998], [6.428, 4.287, 21.847], [4.366, 4.8, 17.522], [9.927, 2.854, 23.375], [2.93, 0.411, 23.315], [8.181, 6.95, 22.949], [2.928, 2.852, 23.373], [8.141, 7.32, 17.48], [8.035, 9.867, 17.757], [1.182, 8.42, 21.551], [9.926, 5.661, 23.317], [2.933, 9.536, 21.848], [1.526, 6.3, 15.823], [7.557, 1.763, 15.222], [1.293, 4.852, 17.617], [1.056, 7.53, 17.854], [8.482, 4.796, 17.605], [10.117, 9.31, 16.126], [9.645, 5.331, 14.1], [4.287, 9.342, 14.731], [8.108, 10.219, 15.202], [8.343, 4.486, 14.93], [8.145, 5.846, 16.178], [4.208, 1.987, 17.176], [1.3, 9.679, 15.939], [4.217, 1.093, 14.557], [9.73, 6.482, 15.462], [1.209, 0.409, 13.06], [4.205, 1.564, 12.141], [6.375, 5.935, 16.039], [4.606, 9.753, 17.784], [3.694, 6.105, 15.244]]}, "run_times": ["melt and quench of 2 cells with the learned potential PET-MAD, 64 runs (164 atoms): 2,429 to 6,359 s each on 4 vCPUs (AMD EPYC, Intel Xeon).", "r²SCAN relaxation in VASP, 128 runs (164 atoms): 1,006 to 4,947 s each on 16 vCPUs (AMD EPYC, Intel Xeon).", "HSE06 single point in VASP, 4 runs (164 atoms): 1,212 to 1,855 s each on 16 vCPUs (AMD EPYC)."]}